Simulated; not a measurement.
{"formula": "Sc2Ru2C3", "space_group": "C2/m", "property": "orbital make-up of the electronic states", "method": {"name": "r²SCAN, with Löwdin's projections of the states", "program": "our DFT code", "known_error": "In our tests on 61 crystals, our DFT code and VASP agreed within 0.05 eV on a centre and 1 point on a share nine times in ten, but another choice of orbitals often changes a share by 10 to 60% of itself, and typically moves a centre by 0.1 eV, or by 0.3 for an early metal's d and 0.7 for a metal's p."}, "notes": ["Our DFT code projects the states on free atoms' orbitals, made orthogonal by Löwdin's method, and our own script averages over energy, so counts and shares are approximate.", "A shell's centre is the mean energy of the middle 80% of its filled states, over all its element's atoms, and its marks are the means around their 10% and 90% points. Its count includes its share of the bonds, so a formally empty shell has one too.", "Energies are from the Fermi level, and states are counted down to −12 eV, or −17 for Sc 3d and C 2p. A shell may have gaps between its marks, so its centre is a mean and needn't be a level. Weight in a distant band can pull a mark far out, and the centre too.", "Densities of states are of both spins, and are converged to about 5%, except beside narrow peaks and in dips. Those at the Fermi level are averaged over about 0.1 eV, so beside a steep edge they take in its tail.", "The rest of the states lies in shells that aren't named, such as most elements' outer s, or in no orbital, as between the atoms. Most metals' empty p shells aren't projected on, so their neighbours' counts and shares take in part of that weight.", "The d shell of Sc is wide enough to take in part of the neighbours' states, so its weight in the filled states and at the Fermi level can be too high."], "structure": {"cell": {"a": 10.718, "b": 3.243, "c": 5.404, "beta": 110.71}, "sites": [["Sc", "4i", 0.3862, 0, 0.1593], ["Ru", "4i", 0.1561, 0, 0.3265], ["C", "2a", 0, 0, 0], ["C", "4i", 0.2441, 0, 0.7349]], "relaxed_in": "r²SCAN", "starting_structure": "a calculated one from the Alexandria database"}, "values": {"filled_shells": {"Sc 3d": {"electrons_per_atom": 1.8, "centre_eV": -3.01, "lower_mark_eV": null, "upper_mark_eV": -0.4}, "Ru 4d": {"electrons_per_atom": 6.8, "centre_eV": -3.78, "lower_mark_eV": -6.5, "upper_mark_eV": -1.0}, "C 2p": {"electrons_per_atom": 3.2, "centre_eV": -4.38, "lower_mark_eV": -6.3, "upper_mark_eV": -1.6}}, "states_at_the_fermi_level_per_eV_per_atom": 0.46, "mean_states_per_eV_per_atom_in_ranges_from_the_fermi_level": {"−1.5 to 0 eV": 0.42, "−0.3 to 0 eV": 0.48, "0 to 0.3 eV": 0.55, "0 to 1.5 eV": 0.46}, "shares_at_the_fermi_level_percent": {"Ru 4d": 43, "Sc 3d": 29, "C 2p": 20, "the rest": 8}, "states_at_the_fermi_level_per_eV_per_atom_of_its_element": {"Sc 3d": 0.46, "Ru 4d": 0.68, "C 2p": 0.21}}, "ground_state": {"method": "r²SCAN", "program": "our DFT code", "energy_above_hull_meV_per_atom": 57, "magnetic_order": "none"}, "notes_on_the_results": {"notes": ["Part of Sc 3d lies far down, among the s bands, which pull its lower mark down to −8.9 eV, so that isn't given as a value.", "Within 1.5 eV of the Fermi level the density of states, per eV and atom and averaged over about 0.1 eV, is highest (0.60) at +0.20 eV. Within 1.5 eV of the Fermi level it is lowest (0.31) at −0.90 eV."]}, "run_times": {"this_property": ["Our DFT code, r²SCAN single point with density of states (7 atoms, 1,008 k-points, 5,733-point k-mesh for the density of states): 21 s on 16 vCPUs (AMD EPYC)."]}}